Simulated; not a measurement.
{"formula": "C18H12CuN6S4", "space_group": "P-1", "property": "effective masses", "method": {"name": "r²SCAN+rVV10 without spin–orbit coupling or phonons, as the bare bands' conductivity masses, averaged over each edge's carriers at 300 K", "program": "The DFT code and BoltzTraP2 26.3.1"}, "notes": ["A carrier's mass is the harmonic mean over directions.", "The distance to the next band is the least at one k-point, among the states within 0.1 eV of the edge.", "A density-of-states mass is that of one band with both spins which would hold as many carriers.", "The moments are held in their order, which a real crystal may have lost at 300 K. Another order, even of nearly the same energy, can halve or double a heavy mass.", "Values are capped at 50 mₑ. A heavier mass is only rough, and the interpolation's noise can make it far too light.", "Coordinates of k are in the reciprocal axes of the conventional cell.", "The remaining notes are on the crystal's structure and ground state.", "Without a U, the gap in r²SCAN+rVV10 of a compound with moments on an open d shell can be several times too narrow.", "r²SCAN+rVV10 can choose the wrong magnetic order, or give one to a crystal that really has none."], "caution": "Some of these results are doubtful; see the notes after them.", "structure": {"cell": {"a": 7.424, "b": 8.954, "c": 9.211, "alpha": 115.76, "beta": 95.1, "gamma": 108.2}, "sites": [["Cu", "1a", 0, 0, 0], ["C", "2i", 0.1551, 0.4848, 0.27], ["C", "2i", 0.1741, 0.7729, 0.4631], ["C", "2i", 0.2223, 0.4592, 0.3983], ["C", "2i", 0.2428, 0.7534, 0.5951], ["C", "2i", 0.263, 0.1911, 0.8342], ["C", "2i", 0.2669, 0.5949, 0.562], ["C", "2i", 0.3227, 0.2566, 0.7249], ["C", "2i", 0.3988, 0.2057, 0.9576], ["C", "2i", 0.3991, 0.6982, 0.0147], ["N", "2i", 0.1328, 0.6391, 0.3063], ["N", "2i", 0.2331, 0.6153, 0.989], ["N", "2i", 0.3646, 0.3025, 0.6281], ["H", "2i", 0.0829, 0.6554, 0.2091], ["H", "2i", 0.117, 0.3877, 0.1385], ["H", "2i", 0.1488, 0.8899, 0.4753], ["H", "2i", 0.2412, 0.3355, 0.3705], ["H", "2i", 0.2762, 0.8602, 0.7219], ["H", "2i", 0.3212, 0.576, 0.6632], ["S", "2i", 0.0129, 0.0826, 0.7992], ["S", "2i", 0.3307, 0.1092, 0.081]], "relaxed_in": "r²SCAN+rVV10", "starting_structure": "a measured one from the Crystallography Open Database"}, "values": {"electron_mass_mₑ": 20, "electron_masses_by_direction_mₑ": {"at 6° from c": 11, "at 11° from a": 20, "at 2° from the normal to the ac plane": "over 50"}, "electron_density_of_states_mass_mₑ": 7.8, "effective_density_of_conduction_states_at_300_K_per_cm3": 5.5e+20, "conduction_bottom_at": "zone-boundary point k = (0, 0.5, 0)", "distance_to_the_next_conduction_band_of_its_spin_eV": 0.58, "distance_to_the_conduction_bottom_of_the_other_spin_eV": 0.62, "hole_mass_mₑ": 9.5, "hole_masses_by_direction_mₑ": {"along a": 3.8, "at 5° from c": 22, "at 2° from the normal to the ac plane": "over 50"}, "hole_density_of_states_mass_mₑ": 5.1, "effective_density_of_valence_states_at_300_K_per_cm3": 2.9e+20, "valence_top_at": "zone-boundary point k = (0.5, 0, −0.5)", "distance_to_the_next_valence_band_of_its_spin_eV": 0.26, "distance_to_the_valence_top_of_the_other_spin_eV": 0.24}, "ground_state": {"method": "r²SCAN+rVV10", "program": "dft", "energy_above_hull_meV_per_atom": 289, "magnetic_order": "ferromagnetic", "kind_of_order_is_decided_in_this_method": false}, "notes_on_the_results": {"notes": ["Electrons, whose edge lies at the zone-boundary point k = (0, 0.5, 0): 10.8 mₑ at 6° from c, 20.3 at 11° from a and 200 at 2° from the normal to the ac plane, with a harmonic mean of 20.4. Their density-of-states mass, that of one band with both spins which would hold as many carriers as all their valleys do, is 7.82 mₑ. At the edge's own wavevector, the next band of its spin lies 0.75 eV higher. Among the states within 0.1 eV of the edge, that vertical distance falls to about 0.58 eV. The other spin's edge lies about 0.62 eV higher.", "Holes, whose edge lies at the zone-boundary point k = (0.5, 0, −0.5): 3.75 mₑ along a, 21.8 at 5° from c and 290 at 2° from the normal to the ac plane, with a harmonic mean of 9.50. Their density-of-states mass, that of one band with both spins which would hold as many carriers as all their valleys do, is 5.10 mₑ. At the edge's own wavevector, the next band of its spin lies 0.37 eV lower. Among the states within 0.1 eV of the edge, that vertical distance falls to about 0.26 eV. The other spin's edge lies about 0.24 eV lower.", "The gap of these bands, 0.81 eV, is well under HSE06's, 1.94, but HSE06 can overstate the gaps of such compounds, so either may be the nearer.", "The remaining notes are on the crystal's structure and ground state.", "The magnetic order is undecided, since the lowest states are too close to rank with confidence. The spins lie 7.4 Å or more apart and hardly couple, so they would be paramagnetic at all but the lowest temperatures."], "on_the_method": {"known_error": "We have no test on magnets or on crystals of molecules or on bands as narrow as its electrons' and holes', whose masses depend strongly on the functional, and whose real carriers often hop as small polarons."}}, "run_times": {"this_property": ["r²SCAN+rVV10 single point with band energies, 5 runs (41 atoms, 80 k-points, spin-polarised): from 28 s (bands at 1 k-point) to 2.0 min (bands at 320 k-points) on 16 vCPUs, summing to 5.8 min.", "BoltzTraP2, band interpolation and Boltzmann transport (41 atoms, 4 bands, 206 irreducible k-points): 3 s on 4 vCPUs (AMD EPYC).", "Together these used 93 vCPU-minutes."]}}